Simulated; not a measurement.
{"formula": "Na3TiV2Te6", "space_group": "C2/m", "property": "magnetic ground state among collinear orders", "method": {"name": "r²SCAN+rVV10", "program": "dft", "known_error": "On metals of V to Ni other than oxides and halides in our tests, it told rightly whether a magnet has a net moment or is an antiferromagnet in 82 of 96, made strong magnets' net moments 14% too large on average, and gave moments to 13 of 22 that have no magnetic order. Its competing phases and elements may have used any of our builds. Put on one zero, their energies agreed within 0.13 meV per atom in nine of ten, but about one magnetic run in fifty ended in another state."}, "notes": ["The moments are spins alone, and a site's is that within a sphere whose radius is about 0.4 of its atom's shortest bond.", "A label such as Te1 counts that element's sites, in the structure's order.", "The values with spin–orbit coupling rest on a further run, with no atom moved and the spins started along c. All the others leave it out.", "The polarisation is averaged over about 0.1 eV.", "Moments that are too large can reverse the polarisation's sign, as they do in iron.", "In our tests, without rVV10, r²SCAN made most magnetic metals' net moments too large, a few by over half. A weak moment can be several times too large, and even a large one may not be real."], "caution": "Some of these results are doubtful; see the notes after them.", "structure": {"cell": {"a": 7.089, "b": 11.919, "c": 7.774, "beta": 107.02}, "sites": [["Na", "2a", 0, 0, 0], ["Na", "4g", 0, 0.3276, 0], ["Ti", "2d", 0, 0.5, 0.5], ["V", "4h", 0, 0.1548, 0.5], ["Te", "4i", 0.2465, 0, 0.7205], ["Te", "8j", 0.2317, 0.3323, 0.7072]], "relaxed_in": "r²SCAN+rVV10", "starting_structure": "a calculated one from the Alexandria database"}, "values": {"magnetic_order": "ferromagnetic", "kind_of_order_is_decided_in_this_method": false, "net_moment_μB_per_formula_unit": 5.02, "magnetisation_T": 0.19, "site_moments_μB": {"Ti": 0.22, "V": 2.3, "Te1": -0.07, "Te2": -0.06}, "spin_polarisation_at_fermi_level_percent": 89, "with_spin_orbit": {"sizes_of_spin_moments_μB": {"Ti": 0.25, "V": 2.32}, "net_spin_moment_μB_per_formula_unit": 5.11}, "without_it_on_the_same_k_points": {"sizes_of_spin_moments_μB": {"Ti": 0.23, "V": 2.31}, "net_spin_moment_μB_per_formula_unit": 5.05}, "list_of_orders": [{"order": "parallel spins", "energy_meV_per_magnetic_atom": 0}, {"order": "spins opposed in none of the V–V pairs at 3.69 Å, none at 4.21 Å and all at 7.77 Å", "energy_meV_per_magnetic_atom": 1.0}, {"order": "spins opposed in none of the V–V pairs at 3.69 Å, half at 4.21 Å and none at 7.77 Å", "energy_meV_per_magnetic_atom": 5.1}, {"order": "spins opposed in none of the V–V pairs at 3.69 Å, half at 4.21 Å and all at 7.77 Å", "energy_meV_per_magnetic_atom": 5.1}, {"order": "spins opposed in all of the V–V pairs at 3.69 Å, none at 4.21 Å and none at 7.77 Å", "energy_meV_per_magnetic_atom": 57}]}, "ground_state": {"method": "r²SCAN+rVV10", "program": "dft", "energy_above_hull_meV_per_atom": 0}, "notes_on_the_results": {"notes": ["By their coarse meshes of k-points, the list's energies can be several meV off.", "The magnetic order is undecided, since the lowest states are too close to rank with confidence. One of them has opposed spins and no net moment, and the values are for another.", "This is the lowest state found from 13 collinear starts. The list's distances and energies, per V, are from rougher runs with fewer k-points, on the structure relaxed from parallel spins. With the full k-points, and relaxed only where that promised a gain, the best other state lies 1.0 meV per V higher. The list leaves out further states, from +32 up.", "It isn't a half-metal: the minority spin has a gap of 0.28 eV, but the Fermi level lies 0.07 eV below it.", "The ground state's bands, in r²SCAN+rVV10, touch or overlap only slightly, and that functional can close a real gap.", "Spin–orbit coupling takes the ground state's density of states at the Fermi level from 0.18 to 0.25 per eV per atom."]}}